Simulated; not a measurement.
{"formula": "Ce3Au3Bi4", "space_group": "I-43d", "property": "a calculation that gave no result", "of": {"calculation": "the dielectric response"}, "method": {"name": "the dielectric response, for the crystal as relaxed in r²SCAN+rVV10", "program": "dft"}, "notes": ["Perturbation theory here doesn't take r²SCAN+rVV10 with spin. So this calculation moves atoms for the vibrations and the Born charges, and takes the electronic permittivity from HSE06, or failing that from PBEsol. It also repeats the whole in PBEsol, for comparison.", "The remaining notes are on the crystal's structure and ground state.", "r²SCAN leaves the 4f electron of trivalent Ce at the Fermi level, which can make an insulator a metal. A partly filled 4f shell has several states in r²SCAN, and a calculation can end in one that is up to 0.1 eV per atom above the lowest.", "The ground state leaves out spin–orbit coupling, which may narrow or close its gap.", "In our tests on intermetallic compounds and pnictides of trivalent Ce, HSE06 narrowed the gap in over a third, and widened it in most others. So the gap in r²SCAN+rVV10 can be too wide as well as too narrow.", "r²SCAN+rVV10 can choose the wrong magnetic order, or give one to a crystal that really has none."], "caution": "The crystal's structure or ground state is in some doubt; see the notes after the results.", "structure": {"cell": {"a": 10.264}, "sites": [["Ce", "12a", 0.375, 0, 0.25], ["Au", "12b", 0.875, 0, 0.25], ["Bi", "16c", 0.0882, 0.0882, 0.0882]], "relaxed_in": "r²SCAN+rVV10", "starting_structure": "a calculated one from the Materials Project"}, "ground_state": {"method": "r²SCAN+rVV10", "program": "dft", "energy_above_hull_meV_per_atom": 0, "magnetic_order": "antiferromagnetic", "kind_of_order_is_decided_in_this_method": false}, "notes_on_the_results": {"notes": ["The electrons did not reach self-consistency.", "The remaining notes are on the crystal's structure and ground state.", "The magnetic order is undecided, since the lowest states are too close to rank with confidence.", "The gap depends on the order: in r²SCAN+rVV10 and on the same k-points, another state, with a net moment of 1.0 μB per formula unit, has a gap that is 0.05 eV narrower.", "The magnetic order is in doubt, since the runs that ranked the orders may have filled the orbitals differently."]}, "run_times": {"this_calculation": ["r²SCAN+rVV10 finite-difference Γ-point phonons with their ground state, with its SCF unconverged (20 atoms, 5×5×5 k-mesh, spin-polarised): 15 min on 16 vCPUs (Intel Xeon).", "r²SCAN+rVV10 single point with Berry-phase polarisation, with its SCF unconverged, 2 runs (20 atoms, 5×5×5 k-mesh, spin-polarised): 11 to 17 min each on 16 vCPUs.", "Together these used 11 vCPU-hours."]}}